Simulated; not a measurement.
{"formula": "CuAsO4", "space_group": "C2/m", "property": "point defect", "of": {"defect": "interstitial As"}, "method": {"name": "HSE06 supercell at one k-point, with the atoms held where r²SCAN+rVV10 left them after a search in PBEsol, and corrected for its size", "program": "VASP 6.6.1, with our DFT code for the band gap and the permittivities, and pydefect 0.10.1 for the correction"}, "notes": ["Charges from +5 to +1 were calculated, in a supercell of 72 atoms whose images lie 9.6 Å apart. There, at one mean-value k-point, away from Γ, VASP relaxed 19 defect structures with PBEsol, and then, with r²SCAN+rVV10, the best at each charge that the defect held. A relaxation stops, often at its first step in the second functional, once it is predicted to gain under 4 meV more in the first or 8 meV in the second, and that gain is counted. One that runs out of steps may have up to 50 meV left. The size correction (after Kumagai and Oba) uses a static permittivity of 4.5 to 18.0 by axis.", "Each charge's spin was chosen at a k-point that splits degenerate levels, and in PBEsol unless another came close there, so a higher one may be the true one. Only its likeliest places were calculated, so a lower one may have been missed. Only the nearest neighbours are listed, so longer bonds may be left out.", "The remaining notes are on the crystal's structure and ground state.", "In our tests on oxides and fluorides of Cu or Ag that is beyond divalent, the gap in r²SCAN+rVV10 was typically 45 to 65% narrower than HSE06's, which may itself be too wide."], "caution": "Some of these results are doubtful; see the notes after them.", "structure": {"cell": {"a": 9.242, "b": 2.711, "c": 5.917, "beta": 122.2}, "sites": [["Cu", "2a", 0, 0, 0], ["As", "2d", 0, 0.5, 0.5], ["O", "4i", 0.1514, 0, 0.586], ["O", "4i", 0.4394, 0, 0.1384]], "relaxed_in": "r²SCAN+rVV10", "starting_structure": "a calculated one from the Alexandria database"}, "values": {"host_band_gap_eV": 2.15, "stable_charges": null, "transition_levels": [{"charges": "+4/+1", "above_valence_band_eV": null, "below_conduction_band_eV": null}, {"charges": "+1/0", "above_valence_band_eV": null, "below_conduction_band_eV": null}]}, "ground_state": {"method": "r²SCAN+rVV10", "program": "our DFT code", "energy_above_hull_meV_per_atom": 95, "magnetic_order": "none"}, "notes_on_the_results": {"notes": ["VASP then ran HSE06 on three of the defect's structures and on the perfect cell, with the atoms held. Those are the states that were stable in r²SCAN or might become so, and the hybrid hasn't tested any other charge. The valence-band top is the perfect cell's highest level, moved by r²SCAN's step from its k-point to the true top, and the gap of 2.1 eV is HSE06's by our DFT code.", "As the Fermi level rises through the gap, the defect's charge seems to go from +4 to +1, then 0. (+4/+1) isn't settled: at a charge of +1, a further electron may well be held like the one before it, but this method can't show by how much. (+1/0) isn't settled: at a charge of +1, a further electron may well be held like the one before it, but this method can't show by how much. It isn't known whether the defect can turn negative.", "Counting from the valence-band top, the study from r²SCAN+rVV10's energies, in the same gap, has (+5/+4) at 0.38 eV; (+4/+3) unsettled at 1.18 eV; (+3/+2) not settled; (+2/+1) not settled; (+1/0) not settled. That study's energy at a charge of +4 isn't plain r²SCAN's, whose self-interaction tends to spread a carrier. The trapped electron's energy is taken from its orbital, as calculated in the same structure without that carrier. Not all of that study's levels are settled.", "At a charge of +4, with one unpaired electron and 65% of the atoms' spin on one Cu, it has 4 O at 1.69 to 1.73 Å, and one As atom has moved 1.6 Å away from it.", "At a charge of +4, HSE06 leaves a force of 1.0 eV/Å, net of any in the perfect cell, on an atom, so that state might gain up to some tenths of an eV by relaxing. With self-interaction taken out, the study in r²SCAN traps an electron 1.77 eV from the conduction-band bottom, at a charge of +4. Methods can differ by half an eV or more on such a carrier, even on one structure.", "The remaining notes are on the crystal's structure and ground state.", "Another structure of this formula, one built by analogy with a form of AuAsO₄, in space group C2/c, lies 16 meV per atom below the crystal."], "on_the_method": {"known_error": "This sort of defect wasn't checked systematically, but donors' levels deeper than 0.1 eV were 0.3 eV from measured ones on average, and anion vacancies' 0.5 eV."}}, "run_times": {"this_property": ["Our DFT code, r²SCAN single point, 2 runs (6 atoms): 6 s (144 k-points) and 8 s (675 k-points) on 4 vCPUs (AMD EPYC).", "Our DFT code, r²SCAN single point with band energies, 3 runs (6 atoms, 400 k-points): from 7 s (bands at 33 k-points) to 16 s (bands at 498 k-points) on 4 vCPUs (AMD EPYC), summing to 31 s.", "Our DFT code, HSE06 single point with band energies (6 atoms, 240 k-points, bands at 5 k-points): 69 s on 16 vCPUs (AMD EPYC).", "Our DFT code, r²SCAN single point with band energies (6 atoms, 288 k-points, bands at 4 k-points): 8 s on 4 vCPUs (AMD EPYC).", "Our DFT code, r²SCAN DFPT Γ-point phonons, permittivity and Born charges with their ground state (6 atoms, 400 k-points, further k-points of its own for the field's response): 18 s on 16 vCPUs (AMD EPYC).", "pydefect, finite-size charge corrections, 36 runs: 2 to 4 s each on 4 vCPUs, summing to 1.7 min.", "Its runs, timed or not, include those on the perfect crystal, and the semilocal search for the defect's structures."]}}